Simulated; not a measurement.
{"formula": "Ag2BAsS4", "space_group": "Pmn2_1", "property": "Bader charges", "method": {"name": "r²SCAN, with Bader's analysis of the density", "program": "our DFT code", "known_error": "In our tests on over 100 crystals, our DFT code's and VASP's mean charges of an element differed by 0.01 e in the median, and by about 0.3 e at most, in perchlorates, where our DFT code's match a calculation with all the electrons."}, "notes": ["Sites are numbered by element in the order of the structure's list, and are given only where an element's atoms differ by 0.05 e or more.", "A Bader charge is not an oxidation state: in a salt it's usually smaller, and in an alloy it also counts how the atoms share the space.", "Our own script averages the atoms' charges, and gives any maximum of the density on a bond between two like atoms of a non-metal or metalloid to those atoms.", "The remaining notes are on the crystal's structure and ground state.", "r²SCAN puts Cu's and Ag's filled d levels too high, so such a compound's gap is typically 0.6 to 1.1 eV too narrow, and can close."], "values": {"mean_charges_e": {"Ag": 0.45, "B": 1.6, "As": 0.86, "S": -0.84}, "charges_of_unlike_sites_e": {"S1": -0.81, "S2": -0.73, "S3": -0.91}, "mean_basin_volumes_Å3": {"Ag": 20.7, "B": 4.0, "As": 19.5, "S": 23.0}}, "structure": {"cell": {"a": 8.198, "b": 6.496, "c": 5.89}, "sites": [["Ag", "4b", 0.2508, 0.1722, 0], ["B", "2a", 0, 0.6462, 0.0106], ["As", "2a", 0, 0.3116, 0.5242], ["S", "2a", 0, 0.3684, 0.1333], ["S", "2a", 0, 0.6351, 0.6691], ["S", "4b", 0.194, 0.7908, 0.0847]], "relaxed_in": "r²SCAN", "starting_structure": "a calculated one from the Alexandria database"}, "ground_state": {"method": "r²SCAN", "program": "our DFT code", "energy_above_hull_meV_per_atom": 91, "magnetic_order": "none"}, "run_times": {"this_property": ["Our DFT code, r²SCAN single point with Bader charges (16 atoms, 144 k-points): 43 s on 4 vCPUs (AMD EPYC)."]}}